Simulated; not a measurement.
{"material": "CoSi₂ on InAs(001)", "family": "semiconductors under one contact", "design": {"semiconductor": "InAs", "face": "(001)", "contact": "CoSi2"}, "name": "CoSi₂ on InAs(001)", "semiconductor": "InAs", "semiconductor_face": "(001)", "contact": "CoSi2", "contact_structure": "fluorite type", "contact_space_group": "Fm-3m", "spin": "none, so any magnetic order is left out", "terminating_element": null, "segregated_element": null, "method": "Periodic cells of alternating semiconductor and contact, each with two interfaces and its own orientation of the contact, which takes the strain. The learned potential PET-MAD chose each cell's endings and arrangement. Our DFT code then relaxed all but the semiconductor's middle in r²SCAN (PAW, 480 eV). A barrier joins r²SCAN's Fermi level to the bulk's HSE06 band edges through the electrostatic potential in that middle, with spin–orbit coupling in the valence edge. It and the interface energy are means of the cell's two interfaces. The interface energy is against the bulk semiconductor and the strained contact, whose strain energy is the learned potential's, at the chemical potentials given, and against the pure element for any added atoms. A relaxation has settled once its forces are under 0.12 eV/Å and the next step promises under 0.03 eV, or once they are under 0.35 eV/Å and two steps have gained under 0.03 eV.", "check_against_measurements": {"summary": "The calculated electron barriers were compared with 84 published values, for cleanly laid metals and a few silicides on 16 semiconductors, and their difference between two semiconductors under one contact was 0.42 eV off (root mean square), or 0.38 eV without two partly finished cases. Diamond, SiC, GaN and ZnO were then set aside, as their barriers had been 0.6 to 1.2 eV off in separate checks of changing the contact, and on the other eleven it was 0.30 eV off, against 0.58 eV for predicting none, with barriers that were 0.16 eV too low on average, and nearly 0.4 eV on ZnS, ZnTe and CdTe. The difference between two contacts on one III–V crystal was worse than predicting none, and so was that between two nitrides or other such compounds on Si or Ge. On Ge, counting a later comparison, six of the seven contacts that were calculated under 0.35 eV measure 0.49 to 0.60. The ordered alloys, InAs, GaSb, AlSb, AlP, BP, BAs, BeTe, CdSe, the polar faces of CdS, compound contacts on any of these but Si and Ge, hole barriers, interface energies and the effect of changing the face are unchecked.", "properties": {"electron barrier": {"bar": "missed, with an error in a change of 0.42 eV, against a bar of 0.40 and 1.50 for predicting no change, once two partly finished cases are counted", "least_change_taken_as_resolved": "0.45 eV"}}, "failed": {"a barrier's change between two contacts on one III–V crystal": "an error in a change of 0.22 eV, against a bar of 0.40 and 0.17 for predicting no change", "a barrier's change between two nitrides or other such compounds on Si or Ge": "an error in a change of 0.36 eV, against a bar of 0.40 and 0.26 for predicting no change"}}, "notes": ["arsenic's chemical potential is against its layers as r²SCAN relaxed them, which lie much further apart than in grey arsenic", "every interface is clean and at 0 K; the search lets the outer 3 to 4 Å of each crystal mix, which for a reactive metal can take up most or all of the contact, as that may be only 11 Å thick", "the search is short and can miss the lowest arrangement, and the barriers have no image lowering or band bending", "the k-mesh is shifted to leave out the zone's centre, so states at a band's very edge aren't sampled; a negative barrier means that the Fermi level lies in the band, and its size is rough", "VASP supplied the band edges' small steps from the k-mesh to the true extrema, and the spin–orbit shift"], "caution": "Some of these results are doubtful; see the notes after them.", "electron_barrier_eV": -0.31, "hole_barrier_eV": 0.56, "hse06_band_gap_eV": 0.25, "interface_energy_J_per_m2": 1.61, "values_are": "means over the cells", "cells_without_a_result": 0, "barrier_standard_error_eV": 0.1, "barrier_standard_error_is": "from the 0.14 eV by which such a contact's cells usually scatter", "chemical_potentials_against_the_elements_eV": {"In": -0.39, "As": -0.39, "Co": -0.62, "Si": -0.31}, "cells": [{"contact_face": "(100)", "contact_strains_percent": [2.8, 2.8], "area_angstrom2": 74.6, "formula": "As36Co32In33Si51", "electron_barrier_eV": -0.28, "hole_barrier_eV": 0.53, "interface_energy_J_per_m2": 1.79, "k_mesh": [4, 4, 1], "largest_force_eV_per_angstrom": 0.077, "relaxation_settled": true, "thickest_mixed_layer_angstrom": 0.3, "contact_atoms": 83, "contact_atoms_over_3.6_angstrom_from_the_semiconductors": 52, "structure_from_the_learned_potential": {"lattice_angstrom": [[8.638, 0.0, 0.0], [0.0, 8.638, 0.0], [0.431, -3.407, 39.759]], "species": ["Co", "Co", "Co", "Co", "Co", "Si", "Si", "Si", "Si", "Si", "Si", "Si", "Si", "Si", "Si", "Co", "Co", "Co", "Co", "Co", "Co", "As", "As", "As", "As", "In", "In", "In", "In", "In", "As", "As", "As", "As", "In", "In", "In", "In", "As", "As", "As", "As", "In", "In", "In", "In", "As", "As", "As", "As", "In", "In", "In", "In", "As", "As", "As", "As", "In", "In", "In", "In", "As", "As", "As", "As", "In", "In", "In", "In", "As", "As", "As", "As", "In", "In", "In", "In", "As", "As", "As", "As", "In", "In", "In", "In", "Si", "As", "As", "As", "As", "Co", "Co", "Co", "Co", "Co", "Co", "Si", "Si", "Si", "Si", "Si", "Si", "Si", "Si", "Si", "Si", "Co", "Co", "Co", "Co", "Co", "Si", "Si", "Si", "Si", "Si", "Si", "Si", "Si", "Si", "Si", "Co", "Co", "Co", "Co", "Co", "Si", "Si", "Si", "Si", "Si", "Si", "Si", "Si", "Si", "Si", "Co", "Co", "Co", "Co", "Co", "Si", "Si", "Si", "Si", "Si", "Si", "Si", "Si", "Si", "Si"], "cartesian_positions_angstrom": [[3.647, 1.906, -16.918], [5.354, 7.043, -16.894], [1.86, 5.342, -16.901], [0.178, 0.164, -16.872], [7.121, 3.582, -16.845], [3.572, 6.114, -15.681], [5.357, 2.73, -15.602], [4.468, 0.215, -15.609], [7.125, 7.983, -15.588], [6.216, 5.231, -15.588], [1.022, 7.054, -15.58], [7.947, 1.863, -15.559], [0.187, 4.506, -15.562], [2.764, 3.597, -15.56], [1.938, 1.012, -15.536], [5.36, 7.014, -14.396], [2.871, 7.813, -14.393], [6.16, 1.03, -14.332], [4.482, 4.485, -14.335], [1.023, 2.808, -14.275], [7.838, 6.163, -14.278], [4.87, 2.584, -13.049], [0.278, 4.621, -13.012], [8.098, 1.602, -12.988], [3.767, 6.207, -12.936], [0.711, 7.855, -12.899], [2.375, 2.147, -11.998], [6.484, 6.776, -11.993], [6.526, 2.392, -10.971], [2.064, 6.136, -10.884], [2.108, 0.039, -10.052], [6.526, 4.757, -9.955], [6.428, 8.612, -9.965], [2.2, 3.84, -9.78], [4.265, 8.625, -8.438], [8.609, 0.004, -8.444], [8.614, 4.317, -8.356], [4.407, 4.327, -8.369], [4.302, 6.492, -6.877], [4.34, 2.138, -6.886], [0.021, 6.502, -6.882], [-0.023, 2.137, -6.877], [6.478, 2.16, -5.344], [6.478, 6.478, -5.344], [2.16, 2.16, -5.344], [2.16, 6.478, -5.344], [6.478, 4.319, -3.818], [6.478, 0.0, -3.818], [2.16, 4.319, -3.818], [2.16, 0.0, -3.818], [0.0, 0.0, -2.29], [0.0, 4.319, -2.29], [4.319, 0.0, -2.29], [4.319, 4.319, -2.29], [0.0, 2.16, -0.764], [0.0, 6.478, -0.764], [4.319, 2.16, -0.764], [4.319, 6.478, -0.764], [2.16, 6.478, 0.764], [2.16, 2.16, 0.764], [6.478, 6.478, 0.764], [6.478, 2.16, 0.764], [2.16, 0.0, 2.29], [2.16, 4.319, 2.29], [6.478, 0.0, 2.29], [6.478, 4.319, 2.29], [4.319, 4.319, 3.818], [4.319, 0.0, 3.818], [0.0, 4.319, 3.818], [0.0, 0.0, 3.818], [4.319, 6.478, 5.344], [4.319, 2.16, 5.344], [0.0, 6.478, 5.344], [0.0, 2.16, 5.344], [6.475, 2.179, 6.82], [6.48, 6.439, 6.848], [2.175, 2.28, 6.91], [2.178, 6.42, 6.913], [6.286, -0.001, 8.316], [1.61, 4.359, 8.457], [6.502, 4.283, 8.374], [2.673, 8.666, 8.507], [0.135, 0.154, 9.016], [4.023, 4.222, 9.232], [7.742, 4.241, 10.806], [5.696, 8.654, 10.948], [2.892, 0.068, 11.048], [8.52, 7.099, 11.153], [0.225, 1.742, 11.213], [4.195, 2.433, 11.237], [5.025, 5.531, 11.344], [2.239, 1.817, 12.475], [3.986, 7.206, 12.496], [7.65, 0.174, 12.6], [0.57, 5.492, 12.649], [5.702, 3.701, 12.666], [1.489, 7.952, 12.645], [1.453, 3.661, 13.774], [3.971, 2.737, 13.81], [5.796, 8.0, 13.806], [6.679, 1.932, 13.821], [2.386, 6.175, 13.825], [7.527, 4.496, 13.856], [4.898, 5.459, 13.848], [3.238, 0.264, 13.896], [0.576, 1.159, 13.919], [8.292, 7.091, 13.934], [3.23, 4.494, 15.106], [6.609, 6.25, 15.151], [1.47, 7.968, 15.15], [4.922, 1.072, 15.145], [8.398, 2.809, 15.205], [3.194, 0.196, 16.443], [8.381, 7.114, 16.449], [4.907, 5.368, 16.447], [1.505, 3.661, 16.413], [6.659, 1.931, 16.425], [7.5, 4.538, 16.438], [4.065, 2.788, 16.441], [0.62, 1.05, 16.457], [5.782, 7.991, 16.426], [2.34, 6.239, 16.417], [4.056, 7.103, 17.717], [0.612, 5.378, 17.709], [5.786, 3.651, 17.732], [2.339, 1.925, 17.732], [7.512, 0.194, 17.724], [0.606, 1.064, 19.012], [5.788, 7.968, 19.007], [2.335, 6.244, 19.009], [7.526, 4.518, 19.01], [4.065, 2.789, 19.012], [4.925, 5.383, 19.014], [1.469, 3.656, 19.008], [6.654, 1.923, 19.01], [3.204, 0.195, 19.015], [8.386, 7.103, 19.01], [1.468, 7.967, 20.295], [6.659, 6.239, 20.297], [3.194, 4.518, 20.302], [8.374, 2.786, 20.303], [4.929, 1.053, 20.306], [6.656, 1.919, 21.593], [3.185, 0.21, 21.59], [8.388, 7.102, 21.581], [4.936, 5.369, 21.585], [1.459, 3.674, 21.583], [2.34, 6.248, 21.607], [7.516, 4.515, 21.596], [4.065, 2.79, 21.563], [0.592, 1.051, 21.575], [5.817, 7.975, 21.579]]}, "structure_relaxed_in_r2scan": {"lattice_angstrom": [[8.638, 0.0, 0.0], [0.0, 8.638, 0.0], [0.43, -3.415, 39.786]], "species": ["Co", "Co", "Co", "Co", "Co", "Si", "Si", "Si", "Si", "Si", "Si", "Si", "Si", "Si", "Si", "Co", "Co", "Co", "Co", "Co", "Co", "As", "As", "As", "As", "In", "In", "In", "In", "In", "As", "As", "As", "As", "In", "In", "In", "In", "As", "As", "As", "As", "In", "In", "In", "In", "As", "As", "As", "As", "In", "In", "In", "In", "As", "As", "As", "As", "In", "In", "In", "In", "As", "As", "As", "As", "In", "In", "In", "In", "As", "As", "As", "As", "In", "In", "In", "In", "As", "As", "As", "As", "In", "In", "In", "In", "Si", "As", "As", "As", "As", "Co", "Co", "Co", "Co", "Co", "Co", "Si", "Si", "Si", "Si", "Si", "Si", "Si", "Si", "Si", "Si", "Co", "Co", "Co", "Co", "Co", "Si", "Si", "Si", "Si", "Si", "Si", "Si", "Si", "Si", "Si", "Co", "Co", "Co", "Co", "Co", "Si", "Si", "Si", "Si", "Si", "Si", "Si", "Si", "Si", "Si", "Co", "Co", "Co", "Co", "Co", "Si", "Si", "Si", "Si", "Si", "Si", "Si", "Si", "Si", "Si"], "cartesian_positions_angstrom": [[3.642, 1.922, -16.936], [5.359, 7.066, -16.925], [1.873, 5.347, -16.918], [0.187, 0.17, -16.886], [7.128, 3.606, -16.873], [3.585, 6.146, -15.706], [5.35, 2.77, -15.624], [4.474, 0.223, -15.636], [7.125, 7.981, -15.602], [6.185, 5.275, -15.654], [1.013, 7.053, -15.596], [7.961, 1.889, -15.573], [0.195, 4.514, -15.576], [2.77, 3.619, -15.584], [1.934, 1.02, -15.563], [5.349, 7.055, -14.422], [2.871, 7.835, -14.406], [6.165, 1.073, -14.365], [4.493, 4.524, -14.338], [1.034, 2.814, -14.277], [7.804, 6.158, -14.308], [4.822, 2.558, -13.072], [0.269, 4.636, -13.0], [8.128, 1.58, -12.996], [3.788, 6.269, -12.901], [0.712, 7.802, -12.931], [2.355, 2.152, -12.02], [6.501, 6.731, -12.014], [6.528, 2.383, -11.032], [2.078, 6.095, -10.907], [2.1, 0.016, -10.062], [6.522, 4.733, -9.941], [6.413, 8.599, -9.984], [2.202, 3.811, -9.755], [4.262, 8.62, -8.441], [8.598, 0.002, -8.464], [8.616, 4.312, -8.35], [4.411, 4.317, -8.366], [4.299, 6.488, -6.866], [4.34, 2.132, -6.869], [0.017, 6.505, -6.874], [-0.025, 2.128, -6.868], [6.478, 2.16, -5.344], [6.478, 6.478, -5.344], [2.16, 2.16, -5.344], [2.16, 6.478, -5.344], [6.478, 4.319, -3.818], [6.478, 0.0, -3.818], [2.16, 4.319, -3.818], [2.16, 0.0, -3.818], [0.0, 0.0, -2.29], [0.0, 4.319, -2.29], [4.319, 0.0, -2.29], [4.319, 4.319, -2.29], [0.0, 2.16, -0.764], [0.0, 6.478, -0.764], [4.319, 2.16, -0.764], [4.319, 6.478, -0.764], [2.16, 6.478, 0.764], [2.16, 2.16, 0.764], [6.478, 6.478, 0.764], [6.478, 2.16, 0.764], [2.16, 0.0, 2.29], [2.16, 4.319, 2.29], [6.478, 0.0, 2.29], [6.478, 4.319, 2.29], [4.319, 4.319, 3.818], [4.319, 0.0, 3.818], [0.0, 4.319, 3.818], [0.0, 0.0, 3.818], [4.319, 6.478, 5.344], [4.319, 2.16, 5.344], [0.0, 6.478, 5.344], [0.0, 2.16, 5.344], [6.473, 2.18, 6.834], [6.481, 6.431, 6.857], [2.169, 2.273, 6.92], [2.17, 6.425, 6.926], [6.31, -0.004, 8.312], [1.598, 4.36, 8.457], [6.5, 4.284, 8.39], [2.697, 8.67, 8.485], [0.162, 0.156, 9.034], [4.011, 4.226, 9.265], [7.715, 4.244, 10.864], [5.743, 8.647, 10.973], [2.94, 0.069, 11.078], [8.536, 7.088, 11.136], [0.178, 1.759, 11.206], [4.205, 2.431, 11.252], [5.037, 5.509, 11.382], [2.228, 1.815, 12.455], [4.011, 7.196, 12.518], [7.675, 0.166, 12.632], [0.59, 5.498, 12.653], [5.688, 3.673, 12.692], [1.504, 7.935, 12.631], [1.449, 3.657, 13.797], [3.95, 2.744, 13.823], [5.81, 7.999, 13.828], [6.686, 1.906, 13.846], [2.387, 6.187, 13.86], [7.527, 4.494, 13.863], [4.893, 5.44, 13.881], [3.228, 0.263, 13.89], [0.599, 1.134, 13.923], [8.31, 7.088, 13.949], [3.214, 4.487, 15.144], [6.62, 6.241, 15.171], [1.488, 7.97, 15.161], [4.925, 1.061, 15.149], [8.396, 2.807, 15.205], [3.193, 0.198, 16.455], [8.39, 7.11, 16.456], [4.907, 5.36, 16.454], [1.488, 3.665, 16.432], [6.648, 1.93, 16.431], [7.514, 4.528, 16.447], [4.082, 2.782, 16.448], [0.622, 1.049, 16.458], [5.787, 7.982, 16.438], [2.338, 6.232, 16.436], [4.067, 7.107, 17.732], [0.614, 5.388, 17.737], [5.792, 3.658, 17.752], [2.339, 1.928, 17.74], [7.515, 0.198, 17.735], [0.602, 1.064, 19.017], [5.792, 7.971, 19.017], [2.339, 6.255, 19.015], [7.523, 4.525, 19.024], [4.059, 2.795, 19.021], [4.934, 5.384, 19.033], [1.472, 3.657, 19.02], [6.661, 1.928, 19.022], [3.205, 0.196, 19.026], [8.378, 7.11, 19.025], [1.47, 7.979, 20.292], [6.662, 6.253, 20.315], [3.194, 4.531, 20.307], [8.384, 2.79, 20.304], [4.937, 1.063, 20.3], [6.662, 1.924, 21.597], [3.185, 0.22, 21.596], [8.404, 7.107, 21.603], [4.928, 5.38, 21.596], [1.464, 3.674, 21.595], [2.332, 6.257, 21.615], [7.523, 4.517, 21.604], [4.064, 2.795, 21.567], [0.601, 1.054, 21.586], [5.82, 7.99, 21.588]]}}, {"contact_face": "(111)", "contact_strains_percent": [-2.5, -6.2], "area_angstrom2": 56.0, "formula": "As24Co21In21Si37", "electron_barrier_eV": -0.34, "hole_barrier_eV": 0.59, "interface_energy_J_per_m2": 1.42, "k_mesh": [6, 4, 1], "largest_force_eV_per_angstrom": 0.068, "relaxation_settled": true, "thickest_mixed_layer_angstrom": 0.0, "contact_atoms": 58, "contact_atoms_over_3.6_angstrom_from_the_semiconductors": 33, "structure_from_the_learned_potential": {"lattice_angstrom": [[4.319, 4.319, 0.0], [-8.638, 4.319, 0.0], [-1.308, -0.306, 35.17]], "species": ["Si", "Si", "Si", "Si", "Si", "Si", "Si", "Si", "Si", "Si", "Co", "Co", "Co", "Co", "Co", "Si", "Si", "Si", "As", "As", "As", "As", "In", "In", "In", "As", "As", "As", "In", "In", "In", "As", "As", "As", "In", "In", "In", "As", "As", "As", "In", "In", "In", "As", "As", "As", "In", "In", "In", "As", "As", "As", "In", "In", "In", "As", "As", "As", "In", "In", "In", "As", "As", "Co", "Si", "Si", "Si", "Si", "Co", "Co", "Co", "Co", "Co", "Si", "Si", "Si", "Si", "Si", "Si", "Si", "Si", "Si", "Si", "Co", "Co", "Co", "Co", "Co", "Si", "Si", "Si", "Si", "Si", "Si", "Si", "Si", "Si", "Si", "Co", "Co", "Co", "Co", "Co"], "cartesian_positions_angstrom": [[-0.791, 3.037, -14.707], [-3.498, 5.568, -14.676], [2.529, 3.871, -14.672], [0.068, 6.362, -14.642], [-6.88, 4.629, -14.65], [-1.543, 4.982, -13.288], [1.195, 2.27, -13.284], [-2.162, 1.691, -13.254], [-4.144, 7.596, -13.166], [-4.876, 3.946, -13.162], [-3.539, 5.579, -12.384], [2.192, 4.008, -12.344], [-0.605, 3.164, -12.297], [0.145, 6.085, -12.285], [-6.897, 4.65, -12.254], [-0.33, 0.982, -11.627], [-1.913, 6.845, -11.553], [-5.483, 6.24, -11.5], [-2.852, 3.549, -11.395], [0.351, 4.467, -10.668], [2.714, 3.768, -10.015], [-6.244, 4.246, -9.909], [-3.766, 4.245, -8.549], [-8.286, 4.294, -8.174], [-0.84, 4.413, -8.242], [-4.304, 6.359, -6.898], [-0.002, 2.229, -6.911], [-0.011, 6.522, -6.895], [-2.16, 2.16, -5.344], [-2.16, 6.478, -5.344], [2.16, 2.16, -5.344], [-2.16, 4.319, -3.818], [-6.478, 4.319, -3.818], [2.16, 4.319, -3.818], [-4.319, 8.638, -2.29], [0.0, 4.319, -2.29], [-4.319, 4.319, -2.29], [0.0, 2.16, -0.764], [-4.319, 2.16, -0.764], [-4.319, 6.478, -0.764], [-2.16, 6.478, 0.764], [-6.478, 6.478, 0.764], [-2.16, 2.16, 0.764], [-6.478, 4.319, 2.29], [2.16, 4.319, 2.29], [-2.16, 4.319, 2.29], [0.0, 4.319, 3.818], [-4.319, 4.319, 3.818], [0.0, 0.0, 3.818], [-4.319, 2.16, 5.344], [-4.319, 6.478, 5.344], [0.0, 2.16, 5.344], [-6.48, 6.518, 6.847], [-2.167, 2.096, 6.834], [-2.143, 6.526, 6.892], [-2.307, 4.259, 8.282], [-6.469, 4.428, 8.433], [2.239, 4.3, 8.476], [-0.092, 4.136, 9.663], [-4.309, 4.742, 10.028], [-4.218, 8.357, 10.06], [-1.008, 6.464, 10.907], [-0.282, 2.15, 11.5], [-3.352, 6.554, 11.75], [0.664, 5.435, 12.522], [-2.737, 4.476, 12.534], [-5.472, 7.172, 12.531], [-6.284, 3.89, 12.582], [0.238, 0.328, 13.091], [-1.92, 2.453, 13.119], [0.988, 3.205, 13.169], [-1.371, 6.144, 13.305], [-4.723, 5.217, 13.358], [-4.106, 3.173, 14.128], [2.54, 4.746, 14.108], [-3.374, 6.792, 14.173], [-0.808, 4.14, 14.183], [-6.743, 5.748, 14.21], [-2.167, 2.536, 15.546], [-8.347, 4.394, 15.537], [1.149, 3.379, 15.598], [-1.365, 6.109, 15.632], [-4.771, 5.193, 15.644], [-0.801, 4.067, 16.458], [2.622, 4.849, 16.386], [-3.375, 6.756, 16.442], [-4.139, 3.196, 16.426], [-6.821, 5.73, 16.469], [-5.387, 7.223, 17.343], [-6.15, 3.768, 17.353], [0.688, 5.525, 17.323], [-0.205, 2.029, 17.304], [-2.769, 4.733, 17.319], [-0.74, 4.074, 18.777], [2.68, 4.904, 18.722], [-3.412, 6.686, 18.774], [-4.189, 3.212, 18.756], [-6.802, 5.728, 18.791], [-2.768, 4.704, 19.613], [0.749, 5.573, 19.64], [-5.417, 7.268, 19.688], [-6.195, 3.714, 19.682], [-0.157, 2.018, 19.614]]}, "structure_relaxed_in_r2scan": {"lattice_angstrom": [[4.319, 4.319, 0.0], [-8.638, 4.319, 0.0], [-1.297, -0.334, 35.203]], "species": ["Si", "Si", "Si", "Si", "Si", "Si", "Si", "Si", "Si", "Si", "Co", "Co", "Co", "Co", "Co", "Si", "Si", "Si", "As", "As", "As", "As", "In", "In", "In", "As", "As", "As", "In", "In", "In", "As", "As", "As", "In", "In", "In", "As", "As", "As", "In", "In", "In", "As", "As", "As", "In", "In", "In", "As", "As", "As", "In", "In", "In", "As", "As", "As", "In", "In", "In", "As", "As", "Co", "Si", "Si", "Si", "Si", "Co", "Co", "Co", "Co", "Co", "Si", "Si", "Si", "Si", "Si", "Si", "Si", "Si", "Si", "Si", "Co", "Co", "Co", "Co", "Co", "Si", "Si", "Si", "Si", "Si", "Si", "Si", "Si", "Si", "Si", "Co", "Co", "Co", "Co", "Co"], "cartesian_positions_angstrom": [[-0.81, 3.042, -14.721], [-3.505, 5.604, -14.655], [2.541, 3.876, -14.661], [0.056, 6.391, -14.656], [-6.869, 4.653, -14.613], [-1.541, 5.009, -13.295], [1.187, 2.291, -13.255], [-2.174, 1.683, -13.278], [-4.149, 7.624, -13.159], [-4.9, 3.95, -13.173], [-3.553, 5.585, -12.366], [2.215, 4.028, -12.314], [-0.652, 3.174, -12.309], [0.145, 6.108, -12.268], [-6.879, 4.658, -12.203], [-0.327, 1.013, -11.607], [-1.922, 6.851, -11.516], [-5.487, 6.291, -11.495], [-2.863, 3.57, -11.443], [0.344, 4.46, -10.682], [2.728, 3.793, -9.97], [-6.228, 4.223, -9.86], [-3.772, 4.257, -8.544], [-8.276, 4.284, -8.161], [-0.844, 4.383, -8.272], [-4.304, 6.358, -6.871], [-0.001, 2.228, -6.9], [-0.013, 6.503, -6.9], [-2.16, 2.16, -5.344], [-2.16, 6.478, -5.344], [2.16, 2.16, -5.344], [-2.16, 4.319, -3.818], [-6.478, 4.319, -3.818], [2.16, 4.319, -3.818], [-4.319, 8.638, -2.29], [0.0, 4.319, -2.29], [-4.319, 4.319, -2.29], [0.0, 2.16, -0.764], [-4.319, 2.16, -0.764], [-4.319, 6.478, -0.764], [-2.16, 6.478, 0.764], [-6.478, 6.478, 0.764], [-2.16, 2.16, 0.764], [-6.478, 4.319, 2.29], [2.16, 4.319, 2.29], [-2.16, 4.319, 2.29], [0.0, 4.319, 3.818], [-4.319, 4.319, 3.818], [0.0, 0.0, 3.818], [-4.319, 2.16, 5.344], [-4.319, 6.478, 5.344], [0.0, 2.16, 5.344], [-6.482, 6.539, 6.866], [-2.169, 2.078, 6.842], [-2.148, 6.535, 6.905], [-2.34, 4.253, 8.261], [-6.462, 4.443, 8.434], [2.239, 4.315, 8.508], [-0.13, 4.109, 9.639], [-4.31, 4.709, 10.074], [-4.194, 8.348, 10.091], [-0.987, 6.444, 10.865], [-0.252, 2.214, 11.532], [-3.331, 6.52, 11.711], [0.699, 5.464, 12.537], [-2.723, 4.488, 12.565], [-5.458, 7.16, 12.518], [-6.277, 3.876, 12.539], [0.259, 0.264, 13.041], [-1.924, 2.483, 13.129], [1.049, 3.26, 13.164], [-1.354, 6.148, 13.26], [-4.732, 5.195, 13.335], [-4.093, 3.171, 14.149], [2.6, 4.784, 14.123], [-3.37, 6.778, 14.14], [-0.764, 4.134, 14.19], [-6.75, 5.759, 14.187], [-2.159, 2.568, 15.567], [-8.31, 4.378, 15.538], [1.199, 3.408, 15.611], [-1.375, 6.106, 15.606], [-4.779, 5.177, 15.619], [-0.764, 4.088, 16.459], [2.679, 4.885, 16.402], [-3.377, 6.725, 16.426], [-4.155, 3.181, 16.431], [-6.797, 5.733, 16.463], [-5.374, 7.236, 17.374], [-6.154, 3.762, 17.375], [0.726, 5.516, 17.358], [-0.164, 2.051, 17.346], [-2.752, 4.704, 17.34], [-0.746, 4.056, 18.777], [2.694, 4.914, 18.73], [-3.396, 6.68, 18.764], [-4.188, 3.193, 18.755], [-6.794, 5.742, 18.786], [-2.778, 4.695, 19.646], [0.739, 5.537, 19.659], [-5.384, 7.275, 19.724], [-6.178, 3.729, 19.716], [-0.142, 2.012, 19.674]]}}], "notes_on_the_results": {"notes": ["in cells 1 and 2 the two interfaces together are rich in the semiconductor's anions, as the search could choose among a face's endings and add atoms; a real contact with fewer to draw on could have another barrier", "the chemical potentials given are in the middle of the range that the two crystals allow; the search could add or remove atoms at those, as if from a reservoir, and the interface energy includes what that gained; had the two crystals been their only source, with pure elements left over, the same cells would give about 2.1 J/m², or less if those elements reacted in turn", "at electron barriers under 0.11 eV the Fermi level is inside r²SCAN's own conduction band, whose electrons may hold the barrier up"]}, "run_times": ["structure search with the learned potential PET-MAD, 2 runs (103 to 152 atoms): 788 to 1,156 s each on 16 vCPUs (AMD EPYC).", "r²SCAN relaxation in our DFT code, 2 runs (103 to 152 atoms): 139 to 166 s each on 16 vCPUs (AMD EPYC).", "r²SCAN single point in our DFT code (152 atoms): 1,181 s on 16 vCPUs (AMD EPYC).", "r²SCAN single point in our DFT code (103 atoms): 170 s on 16 vCPUs (AMD EPYC)."]}